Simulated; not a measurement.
{"formula": "Sc3Sb2Te", "space_group": "Immm", "property": "a calculation that gave no result", "of": {"calculation": "a search for hops corrected by DFT", "settings": {"ion": "Sc", "by": "interstitial", "directions": 1}}, "method": {"name": "a search for hops corrected by DFT, for the crystal as relaxed in r²SCAN+rVV10", "program": "UPET 0.3.1, and the DFT code"}, "caution": "The crystal's structure or ground state is in some doubt; see the notes after the results.", "structure": {"cell": {"a": 4.144, "b": 5.854, "c": 12.445}, "sites": [["Sc", "2a", 0, 0, 0], ["Sc", "4i", 0, 0, 0.3267], ["Sb", "4j", 0.5, 0, 0.1648], ["Te", "2d", 0.5, 0, 0.5]], "relaxed_in": "r²SCAN+rVV10", "starting_structure": "a calculated one from the Alexandria database"}, "ground_state": {"method": "r²SCAN+rVV10", "program": "dft", "energy_above_hull_meV_per_atom": 14, "magnetic_order": "none"}, "notes_on_the_results": {"notes": ["No barrier is given for interstitial Sc, since one candidate hop's saddle wasn't reached or wasn't sought, and the learned potential's rough energy halfway along it, 0.43 eV in this supercell, leaves open that this hop gives a lower path, once 0.18 eV is allowed for that energy's error. The search ran in the learned potential PET-MAD, in a supercell of 48 atoms that repeats every 10.1 Å, with the crystal's lattice held. The interstitial is neutral, since the crystal is a metal. As the potential relaxes it in this supercell, without DFT, the interstitial can rest in several forms. Form A is at (0.50, 0.23, 0.34), with 1 Te at 2.64 Å, 3 Sb at 2.65 Å and 4 Sc at 2.86 to 2.93 Å. Form B, which is 0.10 eV higher, is at (0.50, 0.29, 0.00), with 2 Te at 2.66 Å, 2 Sb at 2.68 Å and 4 Sc at 2.90 to 2.96 Å. Form C, which is 0.23 eV higher, is a pair of Sc atoms 2.68 Å apart that share one Sc2 site. Form D, which is 0.55 eV higher, is at (0.19, 0.14, 0.40), with 2 Te at 2.61 to 3.00 Å, 2 Sb at 2.67 to 3.02 Å and 2 Sc at 2.54 to 2.93 Å. In r²SCAN+rVV10, form A is the lowest, and form C is 0.09 eV higher and form B is 0.09 eV higher. Energies are counted from the interstitial's lowest form, and the potential's values, in the same supercell, are in brackets. Those values, all of the potential's other figures below and the lengths of the hops come from structures that the potential relaxed and DFT didn't. The interstitial's hop calculated in r²SCAN+rVV10 is one from form A to form C, in which 2 atoms move together, by 1.66 and 1.35 Å, with its saddle at 0.14 eV (0.36). The potential's own energies, on structures that it relaxed and DFT didn't, give 0.36 eV in this supercell. Taken as they stand, DFT's give a path along a at 0.14 eV. That figure is at best an upper limit, and doesn't count as a value. DFT starts each form from the potential's structure, and can relax it into another, so two forms with one energy in DFT may have become the same. In the supercell the potential has 0.56 eV for the saddle that limits its own easiest path, and on the same structures, with no atom moved, a second potential, PET-OMat, has 0.58 eV.", "The remaining notes are on the crystal's structure and ground state.", "The crystal lies 14 meV per atom above another structure of this formula, one built by analogy with a form of Sc₃P₂Te, in space group P6_3/mmc."]}, "run_times": {"this_calculation": ["The learned potential PET-MAD, relaxations and nudged elastic bands for an interstitial's hops, then single points of the smaller cell in PET-OMat (49 atoms, at least 22 paths, minima and saddles relaxed again with 289 atoms): 32 min on 16 vCPUs (AMD EPYC).", "The learned potential PET-MAD, finite-difference Hessian to precondition DFT's steps, 4 runs (49 atoms): 34 to 40 s each on 4 vCPUs (AMD EPYC), summing to 2.5 min.", "r²SCAN+rVV10 single point, 8 runs (49 atoms, 48 k-points): 54 s to 1.8 min each on 16 vCPUs (AMD EPYC), summing to 9.4 min.", "Together these used 11 vCPU-hours."]}}